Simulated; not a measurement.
{"formula": "Ac3ScP2N6", "space_group": "P-3m1", "property": "orbital make-up of the electronic states", "method": {"name": "r²SCAN, with Löwdin's projections of the states", "program": "our DFT code", "known_error": "In our tests on 61 crystals, our DFT code and VASP agreed within 0.05 eV on a centre and 1 point on a share nine times in ten, but another choice of orbitals often changes a share by 10 to 60% of itself, and typically moves a centre by 0.1 eV, or by 0.3 for an early metal's d and 0.7 for a metal's p."}, "notes": ["Our DFT code projects the states on free atoms' orbitals, made orthogonal by Löwdin's method, and our own script averages over energy, so counts and shares are approximate.", "A shell's centre is the mean energy of the middle 80% of its filled states, over all its element's atoms, and its marks are the means around their 10% and 90% points. Its count includes its share of the bonds, so a formally empty shell has one too.", "What a shell has below the lowest energy that is counted, as in the 2s bands of N, O and F, is left out, so its count can be short.", "Energies are from the valence-band top, and states are counted down to −12 eV. A shell may have gaps between its marks, so its centre is a mean and needn't be a level. Weight in a distant band can pull a mark far out, and the centre too.", "The shares of the highest filled and the lowest empty state are means over any states that are degenerate with them. Those within 0.3 eV can differ, since a flatter band nearby can outweigh that state.", "The rest of the states lies in shells that aren't named, such as most elements' outer s, or in no orbital, as between the atoms. Most metals' empty p shells aren't projected on, so their neighbours' counts and shares take in part of that weight.", "The d shells of Sc and Ac are wide enough to take in part of the neighbours' states, so their weight in the filled states can be too high.", "The f shell of Ac is empty in the free atom, so its count is mixed in from other states, and its weight in the filled states depends much on the projection.", "r²SCAN puts the empty f levels of Ac too low, so their share of the lowest empty states can be too high.", "The values leave out spin–orbit coupling.", "The remaining notes are on the crystal's structure and ground state.", "The gap in r²SCAN is typically 20 to 30% too narrow, by our tests."], "values": {"filled_shells": {"Sc 3d": {"electrons_per_atom": 1.4, "centre_eV": -3.71, "lower_mark_eV": -6.9, "upper_mark_eV": -1.1}, "Ac 6d": {"electrons_per_atom": 1.3, "centre_eV": -3.23, "lower_mark_eV": -6.0, "upper_mark_eV": -1.0}, "Ac 5f": {"electrons_per_atom": 0.4, "centre_eV": -2.94, "lower_mark_eV": -6.6, "upper_mark_eV": -0.9}, "P 3p": {"electrons_per_atom": 1.9, "centre_eV": -4.55, "lower_mark_eV": -6.1, "upper_mark_eV": -0.8}, "N 2p": {"electrons_per_atom": 4.1, "centre_eV": -3.27, "lower_mark_eV": -6.2, "upper_mark_eV": -1.2}}, "shares_within_0.3_eV_of_the_valence_band_top_percent": {"N 2p": 52, "P 3p": 18, "Ac 6d": 11, "Ac 5f": 4, "Sc 3d": 2, "the rest": 14}, "shares_within_0.3_eV_of_the_conduction_band_bottom_percent": {"Ac 6d": 49, "N 2p": 13, "Ac 5f": 12, "Sc 3d": 10, "P 3p": 6, "the rest": 9}, "shares_of_the_highest_filled_state_percent": {"N 2p": 57, "P 3p": 16, "Ac 6d": 11, "Ac 5f": 3, "the rest": 13}, "shares_of_the_lowest_empty_state_percent": {"Ac 6d": 38, "Sc 3d": 17, "Ac 5f": 14, "N 2p": 8, "P 3p": 7, "the rest": 16}}, "structure": {"cell": {"a": 5.697, "c": 6.718}, "sites": [["Sc", "1a", 0, 0, 0], ["Ac", "1b", 0, 0, 0.5], ["Ac", "2d", "1/3", "2/3", 0.1568], ["P", "2d", "1/3", "2/3", 0.699], ["N", "6i", 0.1776, 0.8224, 0.8015]], "relaxed_in": "r²SCAN", "starting_structure": "a calculated one from the Alexandria database"}, "ground_state": {"method": "r²SCAN", "program": "our DFT code", "energy_above_hull_meV_per_atom": 0, "magnetic_order": "none"}, "run_times": {"this_property": ["Our DFT code, r²SCAN single point with density of states (12 atoms, 100 k-points, 1,089-point k-mesh for the density of states): 8 s on 16 vCPUs (AMD EPYC)."]}}